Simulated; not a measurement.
{"formula": "Ca3SiO5", "space_group": "R3m", "property": "point defect", "of": {"defect": "Li on Ca's site", "site": ["Ca", "9b", 0.1828, 0.8172, 0.5547]}, "method": {"name": "DD-RSH-CAM supercell at one k-point, with the atoms held where r²SCAN left them after a search in PBEsol, and corrected for its size", "program": "VASP 6.6.1, with our DFT code for the band gap and the permittivities, and pydefect 0.10.1 for the correction", "known_error": "Four deep acceptors' levels were 0.4 to 1.2 eV deeper than measured."}, "notes": ["This Li has no valence electron left to give once the defect's charge is −1, so at +1 the further holes are on the host's atoms, some of which may have formed a new bond. Only the nearest neighbours are listed, so longer bonds may be left out.", "The remaining notes are on the crystal's structure and ground state.", "The gap in r²SCAN is typically 20 to 30% too narrow, by our tests."], "caution": "Some of these results are doubtful; see the notes after them.", "values": {"host_band_gap_eV": 6.67, "stable_charges": [1, 0, -1], "further_charges_may_be_stable": true, "transition_levels": [{"charges": "+1/0", "above_valence_band_eV": 1.04, "below_conduction_band_eV": 5.63}, {"charges": "0/-1", "above_valence_band_eV": 2.27, "below_conduction_band_eV": 4.4}]}, "structure": {"cell": {"a": 7.118, "c": 25.142}, "sites": [["Ca", "9b", 0.1505, 0.8495, 0], ["Ca", "9b", 0.1663, 0.8337, 0.7769], ["Ca", "9b", 0.1828, 0.8172, 0.5547], ["Si", "3a", 0, 0, 0.2239], ["Si", "3a", 0, 0, 0.4379], ["Si", "3a", 0, 0, 0.6587], ["O", "3a", 0, 0, 0.059], ["O", "3a", 0, 0, 0.1595], ["O", "3a", 0, 0, 0.3721], ["O", "3a", 0, 0, 0.5928], ["O", "3a", 0, 0, 0.8294], ["O", "3a", 0, 0, 0.945], ["O", "9b", 0.1239, 0.8761, 0.6815], ["O", "9b", 0.125, 0.875, 0.4599], ["O", "9b", 0.208, 0.792, 0.9109]], "relaxed_in": "r²SCAN", "starting_structure": "a calculated one from the Materials Project"}, "ground_state": {"method": "r²SCAN", "program": "our DFT code", "energy_above_hull_meV_per_atom": 52, "magnetic_order": "none"}, "notes_on_the_results": {"notes": ["The perfect crystal gains by a distortion that a defect or a carrier set off in another calculation, so it is probably unstable at 0 K, and these numbers are for the undistorted form.", "Charges from +1 to −1 were calculated, in a supercell of 108 atoms whose images lie 11.7 Å apart. There, at one mean-value k-point, away from Γ, VASP relaxed ten defect structures with PBEsol, and then, with r²SCAN, the best at each charge that the defect held. A relaxation stops, often at its first step in the second functional, once it is predicted to gain under 4 meV more in the first or 8 meV in the second, and that gain is counted. One that runs out of steps may have up to 50 meV left. The size correction (after Kumagai and Oba) uses a static permittivity of 8.9 to 10.8 by axis. Of three sites it is on the one that is lowest at a charge of −1, by 0.05 and 0.22 eV in PBEsol. Its other charges were started only there, and on another site its levels may differ.", "VASP then ran DD-RSH-CAM on three of the defect's structures and on the perfect cell, with the atoms held. Those are the states that were stable in r²SCAN or might become so, and the hybrid hasn't tested any other charge. The valence-band top is the perfect cell's highest level, moved by r²SCAN's step from its k-point to the true top, and the gap of 6.7 eV is DD-RSH-CAM's by our DFT code. DD-RSH-CAM's share of exact exchange falls from 100% at short range to 33% at long range, which is the inverse of the crystal's electronic permittivity, and is half way between at 0.3 Å.", "As the Fermi level rises through the gap, the defect's charge goes from +1 to 0, then −1. (+1/0) lies 1.04 eV above the valence-band top and 5.63 eV below the conduction-band bottom. (0/−1) lies 2.27 eV above the valence-band top and 4.40 eV below the conduction-band bottom.", "Counting from the valence-band top, the study from r²SCAN's energies, in HSE06's gap of 4.8 eV, has (0/−1) at 1.43 eV. That puts (0/−1) 3.39 eV below HSE06's conduction-band bottom. That study's energy at a charge of 0 isn't plain r²SCAN's, whose self-interaction tends to spread a carrier. The trapped hole's energy is taken from its orbital, as calculated in the same structure without that carrier.", "At a charge of −1, it has 4 O at 1.93 to 2.26 Å, where Ca had 6 O at 2.34 to 2.49 Å (of which 2 O are now 2.99 to 3.13 Å away), and lies 0.5 Å off the site. At a charge of 0, with one unpaired electron and 74% of the atoms' spin on one O, it has 4 O at 2.01 to 2.30 Å, where Ca had 6 O at 2.34 to 2.49 Å (of which 2 O are now 2.81 to 3.02 Å away), and lies 0.4 Å off the site. At a charge of +1, it has 4 O at 1.97 to 2.20 Å, where Ca had 6 O at 2.34 to 2.49 Å (of which 2 O are now 3.13 to 3.21 Å away), and lies 0.6 Å off the site, and one O atom has moved 1.6 Å off its site.", "At a charge of +1, DD-RSH-CAM leaves a force of 2.1 eV/Å, net of any in the perfect cell, on an atom, so that state might gain up to some tenths of an eV by relaxing. With self-interaction taken out, the study in r²SCAN traps a hole 1.43 eV from the valence-band top, at a charge of 0. Methods can differ by half an eV or more on such a carrier, even on one structure.", "No starting structure put a second hole into the first one's distortion, so a state with two may lie lower than any here, which would deepen its level or add one.", "In the study in r²SCAN, the last hole at a charge of +1 is bound hardly more deeply, if at all, than one that traps itself in the perfect crystal, which gains 1.07 eV with its self-interaction avoided. So it may belong or pass to the host, and that charge may not be stable. In our tests on nine oxides of Zn, Cd or main-group metals, DD-RSH-CAM's gap was always wider than the measured one, by 0.7 eV on average. So this gap may be too wide, and levels may lie nearer one edge or both than is given.", "The remaining notes are on the crystal's structure and ground state.", "Another structure of this formula, one from the Materials Project in space group P-1, lies 36 meV per atom below the crystal."]}, "run_times": {"this_property": ["Our DFT code, r²SCAN DFPT permittivity and Born charges with their ground state (27 atoms, 25 k-points, further k-points of its own for the field's response): 17 s on 16 vCPUs (AMD EPYC).", "Our DFT code, RPA@r²SCAN dielectric matrix at one q-point with its ground state (27 atoms, 4 k-points, 1,534 empty bands, 150 eV screening cutoff): 45 s on 16 vCPUs (AMD EPYC).", "Our DFT code, DD-RSH-CAM single point (27 atoms, 16 k-points): 46 s on 16 vCPUs (AMD EPYC).", "Our DFT code, r²SCAN single point (27 atoms, 25 k-points): 12 s on 4 vCPUs (AMD EPYC).", "Our DFT code, HSE06 single point (27 atoms, 16 k-points): 40 s on 16 vCPUs (AMD EPYC).", "Our DFT code, r²SCAN single point with band energies (27 atoms, 4×4×4 k-mesh, bands at 4 k-points): 22 s on 4 vCPUs (AMD EPYC).", "Our DFT code, r²SCAN DFPT Γ-point phonons, permittivity and Born charges with their ground state (27 atoms, 25 k-points, further k-points of its own for the field's response): 68 s on 16 vCPUs (AMD EPYC).", "pydefect, finite-size charge corrections, 18 runs: 2 to 4 s each on 4 vCPUs, summing to 45 s.", "Its runs, timed or not, include those on the perfect crystal, and the semilocal search for the defect's structures."]}}